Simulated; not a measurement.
{"step": "Ir(C2H4)(CO)3* → Ir(CO)3* + C2H4*", "face": "Ir(111)", "about": "Part of a network of reactions for the thermal atomic layer deposition of Ir on itself. The slab was cut from the crystal at rev-vdW-DF2's lattice (a = 3.859 Å), and is 11.1 Å thick, with its lowest 67% of atoms held. In rev-vdW-DF2's tests of this slab with Cl, CO and an adatom, a finer k-mesh than the energies' moved an energy of adsorption by up to 0.02 eV (1.0%), a wider cell (where the site was the same) by 0.05 eV (2.3%), and more held layers by 0.06 eV (2.9%), where the percentages are of those energies' mean size.", "method": "Plane-wave PAW DFT in our DFT code. rev-vdW-DF2 made the structures and vibrations, from starts that learned potentials proposed, and r²SCAN+rVV10, optB88-vdW and RPBE are single points on those structures. optB88-vdW is close kin to rev-vdW-DF2, so their agreement shows little, and RPBE has no dispersion, so it binds large fragments too weakly. A star marks what is adsorbed. Each fragment is alone in its cell on a clean face, where a film that grows is crowded and rough. Energies are electronic, with no zero-point energy unless they say so. The slab is Ir96, with its lowest 64 atoms held, in a cell of 1.03 nm² by 30 Å, with a dipole correction. Its k-mesh is 2×2 shifted for structures and 3×3 shifted for energies, which are extrapolated from a Gaussian smearing of 0.2 eV. Each energy had a search for lower electronic states. rev-vdW-DF2's also tested for a magnet, and the other methods have spin only where it found one. Wavenumbers are with the slab held still, so by the reduced mass the stretch of a bond to one of its atoms is too low, by up to about half where that atom is much the lighter. Reactants and products are each at their lowest found, and apart, from runs that aren't among those timed here. Atoms count as bonded within 1.22 times the sum of their covalent radii plus 0.1 Å, and hollows of different stacking aren't told apart.", "search": "The learned potential PET-MAD began 32 scans, and refined the lowest, which it also tried at 24 other places. Another learned potential climbed from 32 copies of the lowest tops. DFT tried 2 of the lowest paths, and a lower one may exist. Moves between sites and conformers are taken to be faster than the step. One calculator jumped between all these structures, which is the likely cause of any warning on its trajectory's energy.", "known_errors": ["Against 15 barriers of small molecules on Ru, Rh, Ir and NiAl, derived from measurements (three are those of functionals that match molecular beams, one of them RPBE), the mean absolute error was 0.41 eV (46% of the mean size) in rev-vdW-DF2, 0.50 (55%) in r²SCAN+rVV10, 0.35 (39%) in optB88-vdW and 0.16 (18%) in RPBE. On average rev-vdW-DF2 put the 7 from the gas 0.56 eV (77%) too low, the 5 splittings on the surface 0.29 eV (31%) too low and the 3 recombinations 0.28 eV (22%) too high. In rev-vdW-DF2, 29 differences between them of over 0.2 eV (0.87 on average) were 58% off, and 86% had the right sign. So rev-vdW-DF2 missed our pass mark (0.2 eV and 25%, with differences under 50% off and 85% right in sign). RPBE met it. Trends between faces are barely tested. No measured case had a halogen, a precursor or a large ligand, or was on Mo or a silicide.", "In all 26 whole reactions that were checked against tabulated enthalpies (of metal halides, carbonyls and RuO₄), all four methods put the way from the gaseous precursor to the film too far uphill, by a mean 1.6 to 1.9 eV a molecule (47% to 57% of the mean size). Their spread doesn't show this error, and how it's shared among the steps is unknown.", "A random 162 steps were searched again on PET-MAD alone, about three times as hard and from another seed. In rev-vdW-DF2 its top was over 0.1 eV lower (about 14% of a typical barrier) in 24, and that much higher in 11. Only 10 of the lower ones were converged saddles that lead to the products, and those were at most 0.5 eV lower.", "As a test of the program alone, VASP made r²SCAN+rVV10 single points on the same structures for 1099 steps of smaller fragments without spin. Its barriers differed from our DFT code's by a mean 0.004 eV (0.6% of their mean size), and by at most 0.03."], "outcome": "The top is a saddle that was converged on DFT's forces, with a negative curvature along its mode. DFT relaxations from its two sides gave the structures before and after it. Those could stop at 0.05 eV/Å, so either may be a shelf and no true minimum. The Ir–C distance is already 2.60 Å in the minimum before this saddle, which is past what counts as a bond. ", "top_above_the_reactants_eV": {"rev-vdW-DF2": 1.06, "r²SCAN+rVV10": 1.05, "optB88-vdW": 1.1, "RPBE": 1.09, "range": "0.05 eV, 5% of their mean size (0.05 eV without RPBE)"}, "reaction_energy_eV": {"rev-vdW-DF2": 0.05, "r²SCAN+rVV10": 0.13, "optB88-vdW": -0.07, "RPBE": -0.28, "range": "0.41 eV, 309% of their mean size (0.20 eV without RPBE)", "signs": "differ"}, "rates": {"about": "By transition-state theory, at kT/h over the highest in free energy of the top and the two sides, with no tunnelling, diffusion or count of equivalent paths. Where two fragments meet, a constant is per site, and is to be multiplied by both coverages. The adsorbate's atoms vibrate harmonically on a rigid slab, with imaginary modes and those under 50 cm⁻¹ raised to that, which understates the entropy of what is loosely bound.", "°C": [200, 300, 400], "forward": {"rev-vdW-DF2_zero_point_change_to_the_top_eV": -0.12, "rev-vdW-DF2_prefactor_over_the_top_at_300_°C_per_s": "4.9e+13", "log10_rate_constant_per_s": {"rev-vdW-DF2": [3.6, 5.4, 6.7], "r²SCAN+rVV10": [3.7, 5.5, 6.8], "optB88-vdW": [3.2, 5.1, 6.4], "RPBE": [3.3, 5.1, 6.5], "range": [0.5, 0.4, 0.4], "range_without_RPBE": [0.5, 0.4, 0.4]}}, "backward": {"rev-vdW-DF2_zero_point_change_to_the_top_eV": -0.1, "rev-vdW-DF2_prefactor_over_the_top_at_300_°C_per_s": "1.2e+12", "log10_rate_constant_per_s": {"rev-vdW-DF2": [2.3, 4.0, 5.2], "r²SCAN+rVV10": [3.3, 4.9, 6.0], "optB88-vdW": [0.7, 2.7, 4.1], "RPBE": [-1.5, 0.8, 2.5], "range": [4.8, 4.1, 3.5], "range_without_RPBE": [2.6, 2.2, 1.9]}}}, "in_rev-vdW-DF2": {"apart": {"Ir(C2H4)(CO)3*": "Ir to 3 Ir; C to 1 Ir (×2); C to 3 Ir", "Ir(CO)3*": "Ir to 3 Ir; C to 1 Ir", "C2H4*": "C to 1 Ir (×2)"}, "along_the_path": {"before": {"eV_against_the_top_on_the_structures_mesh": -0.1, "parting_Ir1–C2_Å": 2.6, "bonded": "Ir to 3 Ir; C to 2 Ir; H to 1 Ir; C to 1 Ir (×3)"}, "top": {"eV_against_the_top_on_the_structures_mesh": 0.0, "parting_Ir1–C2_Å": 2.91, "bonded": "Ir to 3 Ir; C to 3 Ir; C to 1 Ir (×3)"}, "after": {"eV_against_the_top_on_the_structures_mesh": -0.78, "parting_Ir1–C2_Å": 3.67, "bonded": "Ir to 3 Ir; C to 1 Ir (×4)"}}, "at_the_top": {"bonds_to_the_slab_Å": {"Ir1–Ir(s)": [2.69, 2.76, 2.84], "C2–Ir(s)": [2.38, 2.4, 2.44], "C5–Ir(s)": [2.1], "C8–Ir(s)": [2.04], "C10–Ir(s)": [2.02]}, "own_bonds_Å": {"C2–H3": 1.14, "C2–C5": 1.47, "Ir1–C8": 1.97, "C8–O9": 1.19, "Ir1–C10": 2.04, "C10–O11": 1.18, "Ir1–C12": 1.88, "C12–O13": 1.16}, "bader_charge_e": -0.41, "bader_charges_e": {"Ir1": 0.39, "C2": -0.23, "C5": -0.09, "C8": 0.8, "O9": -1.09, "C10": 0.83, "O11": -1.08, "C12": 0.94, "O13": -1.08}, "work_function_eV": {"clean": 5.75, "with_it": 5.73}, "d_band_centre_of_the_bonded_atoms_when_clean_eV": -2.13, "largest_move_of_a_slab_atom_Å": 0.21, "wavenumbers_cm-1": "162i 43 56 61 62 77 82 115 122 212 216 234 271 387 405 421 432 451 462 468 493 500 516 570 749 918 977 1031 1088 1165 1227 1404 1736 1787 2007 2370 2522 2989 3065", "structure_Å": "Ir1 0.00 0.00 2.36; C2 2.85 -0.28 1.86; H3 2.00 0.03 2.54; H4 2.93 -1.41 2.02; C5 4.10 0.43 2.14; H6 4.92 -0.16 2.56; H7 3.99 1.40 2.63; C8 -1.90 0.47 2.08; O9 -2.88 0.59 2.73; C10 -0.07 -2.03 2.21; O11 -0.16 -2.89 3.01; C12 0.10 0.24 4.21; O13 0.15 0.41 5.36; Ir(s) 0.07 -1.85 0.20; Ir(s) -1.37 0.60 0.12; Ir(s) 1.49 0.57 0.10; Ir(s) 4.24 0.61 0.05; Ir(s) 2.83 -1.84 0.03"}}, "doubts": ["Some of these results are doubtful; see the notes after them."], "notes_on_the_results": {"doubts": ["Ir(C2H4)(CO)3* has a ligand that touches its Ir only by another atom than the usual C, which is 2.73 Å away."]}, "run_times": ["a search for a fragment's poses with the learned potential PET-MAD (109 atoms): 1,016 s on 16 vCPUs (AMD EPYC).", "a search for a step's saddles with the learned potential PET-MAD (109 atoms): 2,097 s on 16 vCPUs (Intel Xeon).", "rev-vdW-DF2 search for a saddle and its ends in our DFT code, with the learned potential PET-MAD choosing the steps, 3 runs (109 atoms): 840 to 1,981 s each on 16 vCPUs (AMD EPYC).", "rev-vdW-DF2 relaxation of a slab in our DFT code (96 atoms): 58 s on 16 vCPUs (AMD EPYC).", "rev-vdW-DF2 single point on a slab in our DFT code, with a search for lower electronic states, 3 runs (96 to 109 atoms): 37 to 1,369 s each on 16 vCPUs (AMD EPYC, Intel Xeon).", "r²SCAN+rVV10 single point on a slab in our DFT code, with a search for lower electronic states, 2 runs (96 to 109 atoms): 276 to 1,658 s each on 16 vCPUs (AMD EPYC, Intel Xeon).", "optB88-vdW single point on a slab in our DFT code, with a search for lower electronic states, 2 runs (96 to 109 atoms): 70 to 84 s each on 16 vCPUs (AMD EPYC).", "RPBE single point on a slab in our DFT code, with a search for lower electronic states, 2 runs (96 to 109 atoms): 52 to 200 s each on 16 vCPUs (AMD EPYC, Intel Xeon).", "searches for saddles and their ends with a learned potential, and not DFT (109 atoms): 21 s on one shared H100.", "rev-vdW-DF2 force constants of an adsorbate by finite differences in our DFT code, 3 runs (109 atoms): 618 to 1,539 s each on 16 vCPUs (AMD EPYC, Intel Xeon)."]}